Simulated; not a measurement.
{"formula": "Mo2BC", "space_group": "Cmcm", "property": "the elastic constants, and the bulk, shear and Young's moduli", "method": {"name": "small strains, starting from the crystal as relaxed in vdW-DF-cx", "program": "VASP 6.6.1", "run_in": "vdW-DF-cx", "as_run": ["VASP strained the relaxed crystal, in vdW-DF-cx."], "in_general": "The cell is strained slightly along each independent direction, its atoms are relaxed, and the elastic constants are read from the stresses, in the ground state's own method and magnetic order. The moduli are Hill's means for a dense polycrystal at 0 K. They say how a perfect crystal gives at first, and nothing of when it yields or breaks. Our DFT code, VASP or ABINIT gives the forces and stresses, and our own scripts fit the constants to them. Outside our DFT code they also relax the atoms, and they correct VASP's stress for its cutoff."}, "notes": ["VASP strained the relaxed crystal, in vdW-DF-cx."], "values": {"bulk_modulus_in_GPa": null, "shear_modulus_in_GPa": null, "Young's_modulus_in_GPa": null}, "structure": {"cell": {"a": 3.086, "b": 17.399, "c": 3.059}, "sites": [["Mo", "4c", 0, 0.0721, 0.25], ["Mo", "4c", 0, 0.315, 0.25], ["B", "4c", 0, 0.4713, 0.25], ["C", "4c", 0, 0.1916, 0.25]], "relaxed_in": "vdW-DF-cx", "starting_structure": "a calculated one from the Materials Project"}, "notes_on_the_results": {"notes": ["Stiffness: no result. A strained cell's calculation didn't finish."]}, "run_times": {"this_calculation": ["The learned potential PET-OMat, finite-difference Hessian to precondition DFT's relaxation (8 atoms): 9 s on 4 vCPUs (AMD EPYC).", "VASP, vdW-DF-cx relaxation in a fixed cell for the elastic constants, unfinished (8 atoms, 22×22×22 k-mesh): 6.0 h on 16 vCPUs (Intel Xeon).", "Together these used 96 vCPU-hours."]}}